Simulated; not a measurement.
{"formula": "BaAl2Sb2O7", "space_group": "R32", "property": "point defect", "of": {"defect": "Sb on Al's site"}, "method": {"name": "r²SCAN supercell at one k-point, searched from several starting structures in PBEsol, corrected for its size, and set against HSE06's band edges", "program": "VASP 6.6.1, with our DFT code for the band edges and the permittivity, and pydefect 0.10.1 for the correction", "known_error": "This sort of defect wasn't checked systematically, but donors' levels deeper than 0.1 eV were 0.4 eV from measured ones on average, and anion vacancies' 0.6 eV; formation energies were 0.5 eV off for Schottky and Frenkel pairs, nearly all in halides, and a like calculation of neutral oxygen vacancies was 0.8 eV off."}, "notes": ["Charges from +2 to 0 were calculated, in a supercell of 48 atoms whose images lie 10.2 Å apart. There, at one mean-value k-point, away from Γ, VASP relaxed eleven defect structures with PBEsol, and then, with r²SCAN, the best at each charge that the defect held. A relaxation stops, often at its first step in the second functional, once it is predicted to gain under 4 meV more in the first or 8 meV in the second, and that gain is counted. One that runs out of steps may have up to 50 meV left. The size correction (after Kumagai and Oba) uses a static permittivity of 6.3 to 9.1 by axis.", "The remaining notes are on the crystal's structure and ground state.", "The gap in r²SCAN is typically 20 to 30% too narrow, by our tests."], "caution": "Some of these results are doubtful; see the notes after them.", "values": {"host_band_gap_eV": 4.44, "stable_charges": [2, 1, 0], "further_charges_may_be_stable": true, "transition_levels": [{"charges": "+2/+1", "above_valence_band_eV": 1.08, "below_conduction_band_eV": 3.36}, {"charges": "+1/0", "above_valence_band_eV": 1.5, "below_conduction_band_eV": 2.94}], "formation_energy_with_fermi_level_at_valence_band_top_eV": {"+2": -1.45, "+1": -0.36, "0": 1.14}, "formation_energy_with_fermi_level_in_mid_gap_eV": 1.14, "growth_for_these_energies": {"favours_the_defect": "most", "chemical_potentials_from_elements_at_0_K_eV": {"Sb": 0.0, "Al": -4.7}, "in_equilibrium_with": ["elemental Sb", "solid BaAl₂O₄ from the Materials Project", "solid Ba₂Sb₂O₅ from the Materials Project", "solid BaAl₄Sb₂O₁₂ from the Materials Project"]}, "unpaired_electrons": {"+2": 0, "+1": 1, "0": 0}, "capture_of_a_carrier": {"charge_before": 1, "captures": "electron", "zero_phonon_line_eV": 2.94, "relaxation_energy_eV": 1.12, "mean_phonon_energy_meV": 63, "huang_rhys_factor": 17.9, "classical_barrier_to_nonradiative_capture_eV": 0.73, "emission_peak_if_radiative_eV": 1.82, "emission_width_at_300_K_eV": 0.68}}, "structure": {"cell": {"a": 5.461, "c": 24.014}, "sites": [["Ba", "3a", 0, 0, 0], ["Al", "6c", 0, 0, 0.4286], ["Sb", "6c", 0, 0, 0.2205], ["O", "3b", 0, 0, 0.5], ["O", "18f", -0.0001, 0.5899, 0.0691]], "relaxed_in": "r²SCAN", "starting_structure": "a calculated one from the Materials Project"}, "ground_state": {"method": "r²SCAN", "program": "our DFT code", "energy_above_hull_meV_per_atom": 2, "magnetic_order": "none"}, "notes_on_the_results": {"notes": ["Aligned by the mean electrostatic potential, HSE06's valence-band top lies 0.46 eV below r²SCAN's, and its conduction-band bottom 0.22 eV above r²SCAN's, whose gap is 3.76 eV with the supercell's settings. These values leave out spin–orbit coupling, which hardly changes the ground state's gap. Unless it is said below, a deep level stays put while those edges move, so its depth changes by that edge's shift.", "At a charge of +2, it has 4 O at 1.84 to 1.88 Å, where Al had 4 O at 1.72 to 1.77 Å. At a charge of +1, with one unpaired electron and 86% of the atoms' spin on one Sb and three O, it has 4 O at 1.92 to 1.99 Å, where Al had 4 O at 1.72 to 1.77 Å, and lies 0.5 Å off the site. At a charge of 0, it has 4 O at 1.97 to 2.12 Å, where Al had 4 O at 1.72 to 1.77 Å, and lies 0.6 Å off the site.", "These energies put the crystal 2 meV per atom above its competing phases of other formulas, which is within the functional's error, so it is taken as level with them, which narrows the chemical potentials' range or fixes them.", "At a charge of +1 the defect can capture an electron from the conduction-band bottom, which frees 2.94 eV. The atoms then move, by 2.9 amu^½ Å in mass-weighted distance, and give 1.12 eV to phonons, so the emission peaks at 1.82 eV. Of that relaxation, 0.37 eV is the correction for the cell's size, mostly for the ions' polarisation beyond it. The motion and its forces are only those within the cell. By the forces that set off that motion, the phonons' mean energy is 63 meV, and so the Huang–Rhys factor is 18. That makes the band 0.63 eV wide at half its height in the cold, and 0.68 eV at 300 K. The two states' parabolas cross 0.73 eV up, which is the classical barrier to capture without light. Any error in HSE06's gap passes into these energies. Stiff modes rule the phonons' mean energy, so the Huang–Rhys factor is a lower bound. The electron is taken from its band's edge, though by this method it first traps itself in this crystal, by 0.35 eV, which would lower the zero-phonon line by as much. In our tests in GaN, this method's emission peaks were 0.15 to 0.9 eV too low.", "No run was made at a negative charge, since the search stops where PBEsol shows no level of the defect's own for more electrons, so such a state isn't ruled out.", "O₂ is taken as no richer than at 1000 K and 1 bar, and all else is at 0 K. With the Fermi level less than 0.72 eV above the valence-band top its energy is below zero, so it would form until it had pushed the Fermi level back.", "Only the nearest neighbours are listed, so longer bonds may be left out. HSE06 often makes so wide a gap too narrow, by a few tenths of an eV or, in the widest, by over 2 eV, so levels may lie further from one edge or both than is given, and one just inside the true gap may be missed. The edges' error also passes into the formation energies of charged states, and of those with a shallow or localised carrier."]}, "run_times": {"this_property": ["Our DFT code, r²SCAN single point (12 atoms, 49 k-points): 8 s on 4 vCPUs (AMD EPYC).", "Our DFT code, HSE06 single point with band energies (12 atoms, 36 k-points, bands at 2 k-points): 34 s on 16 vCPUs (AMD EPYC).", "Our DFT code, r²SCAN single point with band energies (12 atoms, 108 k-points, bands at 4 k-points): 12 s on 4 vCPUs (AMD EPYC).", "Our DFT code, r²SCAN DFPT Γ-point phonons, permittivity and Born charges with their ground state (12 atoms, 49 k-points, further k-points of its own for the field's response): 14 s on 16 vCPUs (AMD EPYC).", "pydefect, finite-size charge corrections, 9 runs: 2 to 3 s each on 4 vCPUs, summing to 21 s.", "Its runs, timed or not, include those on the perfect crystal, and any on an element, but not those behind its hull of competing phases."]}}